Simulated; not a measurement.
{"formula": "K4Ni3F10", "space_group": "I4/mmm", "property": "magnetic ground state among collinear orders", "method": {"name": "r²SCAN+U (U = 2.4 eV on Ni)", "program": "dft", "known_error": "On oxides and halides with a U in our tests, it told rightly whether a magnet has a net moment or is an antiferromagnet in 158 of 184, missed measured ordered moments by 0.3 μB on average, and gave an order to 10 of 11 that really have none. Its competing phases and elements may have used any of our builds. Put on one zero, their energies agreed within 0.13 meV per atom in nine of ten, but about one magnetic run in fifty ended in another state."}, "notes": ["The moments are spins alone, and a site's is that within a sphere whose radius is about 0.4 of its atom's shortest bond.", "A label such as Ni1 counts that element's sites, in the structure's order.", "In our tests on five chlorides and bromides, the gap in r²SCAN with a U was up to 1.5 eV too narrow. We have tested no fluoride, whose gap may be several eV too narrow."], "caution": "Some of these results are doubtful; see the notes after them.", "values": {"magnetic_order": "antiferromagnetic", "kind_of_order_is_decided_in_this_method": true, "net_moment_μB_per_formula_unit": 0.0, "site_moments_μB": {"Ni1": [1.74, -1.74], "Ni2": [1.73, -1.73], "F3": [0.03, -0.03]}, "list_of_orders": [{"order": "the ground state's order (spins opposed in all of the Ni1–Ni1 pairs at 4.02 Å, all of the Ni2–Ni2 pairs at 4.02 Å, all of the Ni1–Ni2 pairs at 4.03 Å and half of the Ni2–Ni2 pairs at 7.06 Å)", "energy_meV_per_magnetic_atom": -64}, {"order": "spins opposed in all of the Ni1–Ni1 pairs at 4.02 Å, all of the Ni2–Ni2 pairs at 4.02 Å, none of the Ni1–Ni2 pairs at 4.03 Å and half of the Ni2–Ni2 pairs at 7.06 Å", "energy_meV_per_magnetic_atom": -50}, {"order": "spins opposed in half of the Ni1–Ni1 pairs at 4.02 Å, half of the Ni2–Ni2 pairs at 4.02 Å, all of the Ni1–Ni2 pairs at 4.03 Å and half of the Ni2–Ni2 pairs at 7.06 Å", "energy_meV_per_magnetic_atom": -41}, {"order": "parallel spins", "energy_meV_per_magnetic_atom": 0}]}, "structure": {"cell": {"a": 4.015, "c": 29.055}, "sites": [["K", "4e", 0, 0, 0.2975], ["K", "4e", 0, 0, 0.4315], ["Ni", "2a", 0, 0, 0], ["Ni", "4e", 0, 0, 0.1387], ["F", "4c", 0, 0.5, 0], ["F", "4e", 0, 0, 0.0691], ["F", "4e", 0, 0, 0.2073], ["F", "8g", 0, 0.5, 0.1377]], "relaxed_in": "r²SCAN+U (U = 2.4 eV on Ni)", "starting_structure": "a calculated one from the Alexandria database"}, "ground_state": {"method": "r²SCAN+U", "program": "dft", "energy_above_hull_meV_per_atom": 0}, "notes_on_the_results": {"notes": ["By their coarse meshes of k-points, the list's energies can be several meV off.", "Spins are opposed in all of the Ni1–Ni1 pairs at 4.02 Å and in all of the Ni2–Ni2 pairs at 4.02 Å. The pairs that F bridges at over 140° are Ni–F–Ni at 4.02 Å (178 to 180°) and 4.03 Å (180°), all opposed.", "This is the lowest state found from ten collinear starts. The list's distances and energies, per Ni, are from rougher runs with fewer k-points, on the structure relaxed from parallel spins. With the full k-points, and relaxed only where that promised a gain, this state lies 64 meV per Ni below parallel spins. Relaxing this order promised next to no gain, so its structure is the one to which the parallel start relaxed. The list leaves out further states, from −25 up."]}}